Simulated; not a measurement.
{"formula": "SiP2", "space_group": "Pa-3", "property": "dilute substitutional solute", "of": {"solute": "Ru"}, "method": {"name": "r²SCAN supercell, relaxed in a fixed cell and corrected for its strain", "program": "dft", "known_error": "In pure non-magnetic metals, plain r²SCAN missed 22 measured heats of solution by 0.13 eV on average and up to 0.5, 32 changes of volume by 0.6 Å³ and up to 3.8, with transition metals' the worst, and 18 bindings with a vacancy by 0.07 eV and up to 0.2, and all three heats at saturation were 0.3 to 0.7 eV too high; no compound was checked."}, "notes": ["One atom of Ru took the place of one of Si or P in a supercell of 48 atoms that repeats every 9.9 Å, and the atoms were relaxed in the fixed cell. Each of two unlike sites was calculated.", "The remaining notes are on the crystal's structure and ground state.", "A real form can lie above another if it is made at high pressure or temperature. DFT can also misrank two forms, as r²SCAN puts rutile above anatase, and hcp Co above bcc."], "caution": "Some of these results are doubtful; see the notes after them.", "values": {"replaces": "Si", "heat_of_solution_from_its_element_eV": -1.9, "chemical_potential_of_the_replaced_atom_for_that_heat_from_its_element_eV": -0.43, "heat_of_solution_at_saturation_eV": 0.61, "change_of_volume_Å3_per_solute_atom": -0.5, "strongest_binding_with_a_neighbouring_vacancy_that_is_not_rare_at_that_chemical_potential_eV": null}, "structure": {"cell": {"a": 5.725}, "sites": [["Si", "4a", 0, 0, 0], ["P", "8c", 0.3914, 0.3914, 0.3914]], "relaxed_in": "r²SCAN", "starting_structure": "a measured one from the Crystallography Open Database"}, "ground_state": {"method": "r²SCAN", "program": "dft", "energy_above_hull_meV_per_atom": 14, "magnetic_order": "none"}, "notes_on_the_results": {"notes": ["With a lone vacancy of Si, a check fails. It seems to shift the Fermi level of so small a supercell, which can make its energy far too high. So any figure below for the binding energy is only as calculated, and doesn't count as a value.", "Its heat of solution on Si is −1.90 eV, counted from hcp Ru (space group P6_3/mmc), so dissolving it gives off heat. That is for the growth of the host that favours the solute most, with a chemical potential, counted from the element at 0 K, of −0.43 eV for Si, in equilibrium with elemental P. The heat would be 1.43 eV on P, in the growth that favours each. So those differences needn't be site preferences. The Ru prefers the site of Si to that of P by 3.40 eV where the host is grown poorest in Si, and the site of Si to that of P by 3.20 eV where it is poorest in P. At saturation the heat on Si is 0.61 eV, with chemical potentials, counted from the elements at 0 K, of −2.37 eV for Ru and −0.29 eV for Si, in equilibrium with solid SiP from the Materials Project and solid RuP₄ from the Materials Project. The higher the heat at saturation, the less dissolves.", "With the Ru on Si, relaxing moves the nearest atoms: 6 P by 0.05 Å inwards. The Ru stays on the site, and as nearest neighbours has 6 P at 2.36 Å. By the cell's stress and the host's bulk modulus, each atom of Ru would shrink the crystal by 0.5 Å³, or 3% of a mean atom's volume. The Ru has next to no moment.", "On P the Ru would change the volume by −0.4 Å³, ends 0.58 Å off the site, and has 4 P at 2.34 to 2.79 Å and 3 Si at 2.39 Å.", "Its binding energy with a vacancy of P at 2.41 Å is −0.21 eV, so they repel. There the Ru, which is on Si, moves 0.06 Å away from the empty site. With other neighbours it is −0.30 eV for Si at 4.05 Å and −0.32 eV for Si at 4.05 Å. Each is counted from the solute and the vacancy in cells of their own, with every cell corrected for its strain. A lone vacancy takes 1.69 eV on P and 2.78 eV on Si, in the growth for which the heat of solution is given. A kind that takes over 0.3 eV more than the cheapest is rare, and its binding doesn't count.", "With a vacancy of Si at 4.05 Å, a check fails. It seems to shift the Fermi level of so small a supercell, which can make its energy far too high. With a vacancy of Si at 4.05 Å, a check fails. It seems to shift the Fermi level of so small a supercell, which can make its energy far too high. That bears only on the figures for a pair that doesn't count.", "No site between the atoms was calculated. Each cell was relaxed again after the Ru, or a lone vacancy's neighbour, had been pushed 0.3 Å off its place, so that no symmetry could hold it. That gained no more than 0.02 eV. A lower form may still have been missed. Zero-point motion and the entropy of vibrations are left out.", "The remaining notes are on the crystal's structure and ground state.", "The crystal lies 14 meV per atom above another structure of this formula, one from the Materials Project in space group Pbam, whose strongest bonds, judged by their lengths, form layers."]}, "run_times": {"this_property": ["Choice of a supercell: 2 s on 16 vCPUs (Intel Xeon).", "r²SCAN single point, 3 runs (12 atoms, 864 k-points): 12 to 13 s each on 4 vCPUs (AMD EPYC), summing to 37 s.", "r²SCAN single point, 12 runs: from 10 s (48 atoms, 3×3×3 k-mesh, spin-polarised) to 2.0 min (47 atoms, 6×6×6 k-mesh) on 16 vCPUs, summing to 9.5 min.", "r²SCAN relaxation in a fixed cell, 21 runs (3×3×3 k-mesh): from 7 s (47 atoms, 5 steps) to 31 s (47 atoms, 6 steps) on 16 vCPUs, summing to 7.6 min.", "Together these used 4.6 vCPU-hours.", "Its runs, timed or not, include those on the perfect crystal, but not any shared ones behind its elements' energies and its competing phases."]}}